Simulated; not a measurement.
{"formula": "Sr2CuGe2O7", "space_group": "P-42_1m", "property": "band gap and magnetic moments under pressure", "method": {"name": "r²SCAN, from cells of slightly less and more volume with the shape and atoms relaxed, at 0 K", "program": "dft", "known_error": "In our tests of r²SCAN on nine mostly stiff crystals without moments, the gap's dE/d ln V was on average 1.0 eV from the measured one and its dE/dP 7 meV per GPa, though a soft crystal's error per GPa can be many times that, and those tests say nothing of a magnet's slopes."}, "notes": ["The remaining notes are on the crystal's structure and ground state.", "r²SCAN can choose the wrong magnetic order, or give one to a crystal that really has none."], "caution": "Some of these results are doubtful; see the notes after them.", "values": {"gap_slope_with_pressure_meV_per_GPa": -19.6, "gap_slope_with_log_volume_eV": 1.65, "least_direct_gap_slope_with_log_volume_eV": 1.63, "log_moment_slope_with_log_volume": 0.01, "hydrostatic_bulk_modulus_GPa": 84.1}, "structure": {"cell": {"a": 8.295, "c": 5.209}, "sites": [["Sr", "4e", 0.1652, 0.6652, 0.4906], ["Cu", "2a", 0, 0, 0], ["Ge", "4e", 0.3595, 0.8595, 0.033], ["O", "2c", 0, 0.5, 0.8281], ["O", "4e", 0.3656, 0.8656, 0.7025], ["O", "8f", 0.0852, 0.1809, 0.8131]], "relaxed_in": "r²SCAN", "starting_structure": "a calculated one from the Materials Project"}, "ground_state": {"method": "r²SCAN", "program": "dft", "energy_above_hull_meV_per_atom": 49, "band_gap_eV": 1.17, "magnetic_order": "antiferromagnetic"}, "notes_on_the_results": {"notes": ["With 2% less and more volume (steps of 0.02 in ln V), and the shape and atoms relaxed, in the same magnetic order, the pressure changes by +1.76 and −1.60 GPa, which is a bulk modulus of 84.1 GPa. Each 1% of volume changes a by 0.29% and c by 0.43%.", "The r²SCAN gap changes by −33 meV when squeezed and by +33 meV when stretched, so dE/d ln V is 1.65 eV and dE/dP is −19.6 meV per GPa.", "The least direct gap changes by −32 meV when squeezed and by +33 meV when stretched, so its dE/d ln V is 1.63 eV and its dE/dP is −19.4 meV per GPa.", "The integral of the spin density's size, which is 0.09 μB per atom, changes by −0.01% when squeezed and by +0.01% when stretched, so d ln m/d ln V is 0.01.", "Its elastic constants didn't settle whether the structure is mechanically stable, and these results are for it with its symmetry kept.", "The remaining notes are on the crystal's structure and ground state.", "Without a U, the gap in r²SCAN of a compound with moments on an open d shell can be several times too narrow."]}, "run_times": {"this_property": ["r²SCAN relaxation in a fixed cell, 5 runs (24 atoms, 175 k-points, spin-polarised): from 50 s (2 steps) to 80 s (5 steps) on 16 vCPUs, summing to 5.4 min.", "r²SCAN single point with band energies, 3 runs (24 atoms, 175 k-points, bands at 36 k-points, spin-polarised): 43 to 46 s each on 16 vCPUs (AMD EPYC), summing to 2.2 min.", "Together these used 2.0 vCPU-hours."]}}